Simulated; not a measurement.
{"formula": "Sc2MgAl", "space_group": "Fm-3m", "property": "plasma frequency and Fermi velocity", "method": {"name": "r²SCAN", "program": "The DFT code and BoltzTraP2 26.3.1", "known_error": "In our tests on 28 metals, its plasma frequencies missed the measured ones by 13% in the median and were mostly too high, most of all in the magnets Fe and FeSn, at 1.7 and 2.6 times the measured."}, "notes": ["BoltzTraP2 interpolated the bands from 220 irreducible k-points. The sums over the Fermi surface are at 300 K, without spin–orbit coupling. The plasma frequency is Drude's, unscreened. All electrons are taken to have one mean free path λ, which isn't calculated. Correlations that make electrons heavier are left out."], "structure": {"cell": {"a": 6.927}, "sites": [["Sc", "8c", 0.25, 0.25, 0.25], ["Mg", "4a", 0, 0, 0], ["Al", "4b", 0.5, 0.5, 0.5]], "relaxed_in": "r²SCAN", "starting_structure": "a calculated one from the Materials Project"}, "values": {"plasma_frequency_eV": 3.32, "rms_fermi_velocity_1e5_m_per_s": 3.78, "resistivity_times_mean_free_path_1e-16_ohm_m2": 17.6}, "ground_state": {"method": "r²SCAN", "program": "dft", "energy_above_hull_meV_per_atom": 0, "magnetic_order": "none"}, "notes_on_the_results": {"notes": ["On their own k-mesh, these sums have 0.61 states per eV and atom at the Fermi level."]}, "run_times": {"this_property": ["r²SCAN single point with band energies, 5 runs (4 atoms, 8×8×8 k-mesh): from 6 s (bands at 45 k-points) to 18 s (bands at 320 k-points) on 4 vCPUs (AMD EPYC), summing to 55 s.", "BoltzTraP2, band interpolation and Boltzmann transport, 3 runs (4 atoms, 3 bands): from 5 s (45 irreducible k-points) to 7 s (220 irreducible k-points) on 4 vCPUs (AMD EPYC), summing to 18 s.", "Together these used 4.9 vCPU-minutes."]}}